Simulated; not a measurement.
{"formula": "RbBiMnF6", "space_group": "P312", "property": "magnetic ground state among collinear orders", "method": {"name": "r²SCAN+U (U = 1.7 eV on Mn)", "program": "dft", "known_error": "On oxides and halides with a U in our tests, it told rightly whether a magnet has a net moment or is an antiferromagnet in 158 of 184, missed measured ordered moments by 0.3 μB on average, and gave an order to 10 of 11 that really have none. Its competing phases and elements may have used any of our builds. Put on one zero, their energies agreed within 0.13 meV per atom in nine of ten, but about one magnetic run in fifty ended in another state."}, "notes": ["The moments are spins alone, and a site's is that within a sphere whose radius is about 0.4 of its atom's shortest bond.", "The values with spin–orbit coupling rest on a further run, with no atom moved and the spins started along c. All the others leave it out.", "In our tests on five chlorides and bromides, the gap in r²SCAN with a U was up to 1.5 eV too narrow. We have tested no fluoride, whose gap may be several eV too narrow.", "With spin–orbit coupling a gap in r²SCAN+U is usually too narrow, so it needn't be nearer the real one than the gap without."], "caution": "Some of these results are doubtful; see the notes after them.", "structure": {"cell": {"a": 5.976, "c": 5.786}, "sites": [["Rb", "1a", 0, 0, 0], ["Bi", "1d", "1/3", "2/3", 0.5], ["Mn", "1f", "2/3", "1/3", 0.5], ["F", "6l", 0.3867, 0.0172, 0.3002]], "relaxed_in": "r²SCAN+U (U = 1.7 eV on Mn)", "starting_structure": "a calculated one from the Alexandria database"}, "values": {"magnetic_order": "ferromagnetic", "kind_of_order_is_decided_in_this_method": false, "net_moment_μB_per_formula_unit": 5.0, "magnetisation_T": 0.33, "site_moments_μB": {"Mn": 4.28}, "with_spin_orbit": {"sizes_of_spin_moments_μB": {"Mn": 4.27}, "net_spin_moment_μB_per_formula_unit": 5.0}, "without_it_on_the_same_k_points": {"sizes_of_spin_moments_μB": {"Mn": 4.28}, "net_spin_moment_μB_per_formula_unit": 5.0}, "list_of_orders": [{"order": "spins opposed in all of the Mn–Mn pairs at 5.79 Å and 2/3 at 5.98 Å", "energy_meV_per_magnetic_atom": -0.1}, {"order": "spins opposed in none of the Mn–Mn pairs at 5.79 Å and 2/3 at 5.98 Å", "energy_meV_per_magnetic_atom": -0.1}, {"order": "spins opposed in all of the Mn–Mn pairs at 5.79 Å and none at 5.98 Å", "energy_meV_per_magnetic_atom": 0.0}, {"order": "parallel spins", "energy_meV_per_magnetic_atom": 0}]}, "ground_state": {"method": "r²SCAN+U", "program": "dft", "energy_above_hull_meV_per_atom": 90}, "notes_on_the_results": {"notes": ["By their coarse meshes of k-points, the list's energies can be several meV off.", "The lowest orders that were compared lie within 1 meV per magnetic atom of each other, so in this method the crystal would order only below about 10 K, if at all, unless other pairs of spins couple more strongly.", "The magnetic order is undecided, since the lowest states are too close to rank with confidence. One of them has opposed spins and no net moment, and the values are for another.", "No state is clearly lower than this one, of those found from four collinear starts. The list's distances and energies, per Mn, are from rougher runs with fewer k-points, on the structure relaxed from parallel spins. With the full k-points, and relaxed only where that promised a gain, the best other state lies 0.1 meV per Mn lower. That is so slight that parallel spins are shown by convention. The gap depends on the order: in r²SCAN+U and on the same k-points, another state, with opposed spins and no net moment, has a gap that is 0.06 eV wider."]}}